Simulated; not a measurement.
{"material": "amorphous Si₀.₇Ho₀.₃O₁.₈₅ on GaN", "family": "amorphous insulators on GaN and silicon carbide", "design": {"channel": "GaN", "host": "Si", "guest": "Ho", "share": 0.3, "nitrogen": 0}, "what": "one cell of amorphous Si₀.₇Ho₀.₃O₁.₈₅", "formula": "Ho12O74Si28", "method": "Quenched from the melt with the learned potential PET-MAD, which also gave the vibrations, and relaxed with its cell in r²SCAN (our DFT code). The gap with vibrations is from one snapshot, so its difference from the gap at rest is noisy. A gap is at Γ. It passes over one filled level for every 20 anions, and up to as many empty ones that are spread over fewer than ten atoms. The optical permittivity is from r²SCAN in VASP.", "check_against_measurements": {"summary": "Barriers for holes were compared with 18 photoemission values from three groups, mostly of simple oxides on GaN. A change of insulator within one group's values was 0.63 eV off, against 1.03 eV for predicting no change, but among the metal oxides alone it was hardly better than predicting no change. Barriers for electrons failed the same check (1.6 eV off, no better than no change), and oxynitrides, the interface's own dipole and the other properties are unchecked.", "properties": {"barrier for holes": {"bar": "missed, with an error in a change of 0.63 eV, where 0.5 was allowed and predicting no change gives 1.03", "least_change_taken_as_resolved": "0.65 eV"}}, "failed": {"barrier for electrons": "an error in a change of 1.63 eV, against a bar of 0.50 and 1.60 for predicting no change"}}, "known_limit": "Against 12 measured cases on GaN and SiC, ten of this method's conduction edges were within about 0.8 eV, as often high as low. MgO's was about 3 eV too low, and that of an oxide of Al and Ti 1.5 eV too high. So a change in the barrier for electrons between insulators was no better than predicting none. Where our DFT code holds a lanthanide's 4f shell in the core, it uses pslibrary's PAW files with an added f projector. That projector was set by agreement with VASP, so a repeat in VASP isn't wholly independent.", "caveats": ["The learned potential treated Ho as Y. DFT has Ho with its 4f shell in the core, so the edges leave out any 4f levels.", "By our own rule, a cell is partly crystallised if its cations' strongest Bragg peak is over half a perfect crystal's. Glassy ones have 0.15 to 0.4 of it, and some lie between.", "The hybrid's gaps of these glasses can miss those of real films by about 2 eV either way. Silica's is 9.9 eV against a measured 8.9 (Afanas'ev and Stesmans, 2000), and MgO's barriers on GaN are 2.3 eV for holes and 0.1 for electrons, against a measured 1.2 and 2.8 (Supardan and colleagues, 2019)."], "quench_ps": 13.8, "partly_crystallised": false, "density_g_cm3": 3.897, "optical_permittivity_zz": 2.458, "gap_ev": {"r2scan": 5.294, "hse06": 6.338, "dielectric_dependent_pbe0": 8.623, "dielectric_dependent_pbe0_with_vibrations": 8.36}, "cations": {"Ho": {"anions_around": 6.417, "median_bond_angstrom": 2.313}, "Si": {"anions_around": 4.036, "median_bond_angstrom": 1.629}}, "largest_force_left_ev_angstrom": 0.034, "structure_from_learned_potential": {"lattice_angstrom": [[11.978, 0.0, 0.0], [0.0, 11.978, 0.0], [0.0, 0.0, 11.978]], "sites_fractional": [["O", 0.1601, 0.2299, 0.6832], ["O", 0.1007, 0.7013, 0.799], ["O", 0.0404, 0.7261, 0.3396], ["Si", 0.9692, 0.495, 0.5411], ["O", 0.8376, 0.0771, 0.6253], ["Si", 0.7317, 0.5471, 0.5947], ["Si", 0.9108, 0.2448, 0.8423], ["O", 0.2265, 0.4136, 0.3953], ["Si", 0.4652, 0.0134, 0.356], ["O", 0.3278, 0.2374, 0.2785], ["O", 0.892, 0.7476, 0.7435], ["O", 0.2832, 0.0628, 0.625], ["O", 0.2512, 0.3326, 0.8956], ["O", 0.0525, 0.4566, 0.769], ["O", 0.0562, 0.5953, 0.5568], ["Si", 0.7893, 0.7035, 0.1986], ["Ho", 0.1656, 0.5788, 0.3538], ["Si", 0.4202, 0.7656, 0.7246], ["O", 0.9591, 0.2138, 0.364], ["Si", 0.7596, 0.0666, 0.7405], ["O", 0.8549, 0.5843, 0.2171], ["Ho", 0.9784, 0.1759, 0.5508], ["Ho", 0.929, 0.9111, 0.6576], ["Si", 0.4122, 0.4789, 0.0405], ["O", 0.013, 0.854, 0.5035], ["O", 0.3615, 0.9592, 0.0161], ["O", 0.8062, 0.9486, 0.7928], ["O", 0.4156, 0.4037, 0.7219], ["Si", 0.3916, 0.8339, 0.9726], ["O", 0.0919, 0.7114, 0.0884], ["O", 0.6154, 0.2282, 0.606], ["O", 0.0715, 0.4544, 0.98], ["Ho", 0.4838, 0.1333, 0.6742], ["O", 0.9208, 0.5219, 0.4151], ["O", 0.3174, 0.7798, 0.6323], ["O", 0.6277, 0.0436, 0.7307], ["Si", 0.5814, 0.6842, 0.0275], ["O", 0.8791, 0.7818, 0.1344], ["Ho", 0.338, 0.4024, 0.5337], ["O", 0.4189, 0.2096, 0.822], ["O", 0.9684, 0.2701, 0.7195], ["Ho", 0.7075, 0.7922, 0.7558], ["O", 0.7207, 0.619, 0.484], ["O", 0.9647, 0.8064, 0.9377], ["O", 0.4106, 0.3892, 0.1379], ["Si", 0.0996, 0.8304, 0.4032], ["Si", 0.1467, 0.9397, 0.1964], ["Ho", 0.1651, 0.1556, 0.9765], ["Ho", 0.1946, 0.6019, 0.6901], ["O", 0.3786, 0.1685, 0.0781], ["O", 0.6216, 0.666, 0.9], ["O", 0.5105, 0.8004, 0.0295], ["Si", 0.3539, 0.0416, 0.1217], ["O", 0.0255, 0.3714, 0.5566], ["Si", 0.9185, 0.4845, 0.2808], ["Si", 0.1756, 0.094, 0.7056], ["O", 0.6002, 0.3286, 0.4052], ["O", 0.7357, 0.1893, 0.3019], ["O", 0.2011, 0.0654, 0.8319], ["O", 0.281, 0.5063, 0.0175], ["O", 0.3756, 0.2244, 0.5327], ["O", 0.7987, 0.2945, 0.4838], ["O", 0.544, 0.2429, 0.203], ["O", 0.4, 0.8399, 0.8372], ["Si", 0.3805, 0.3348, 0.8343], ["Ho", 0.1522, 0.2868, 0.3], ["O", 0.8825, 0.3727, 0.8878], ["O", 0.9266, 0.5918, 0.8929], ["O", 0.6802, 0.6862, 0.1192], ["O", 0.4564, 0.4162, 0.9243], ["O", 0.2368, 0.8416, 0.187], ["Si", 0.2881, 0.1258, 0.4986], ["O", 0.5421, 0.9137, 0.3898], ["Ho", 0.6141, 0.7812, 0.4739], ["O", 0.4944, 0.5819, 0.0583], ["Si", 0.0912, 0.3505, 0.6842], ["O", 0.2144, 0.0518, 0.1498], ["O", 0.0639, 0.0399, 0.6524], ["Si", 0.1925, 0.4039, 0.0049], ["O", 0.2581, 0.6265, 0.2098], ["O", 0.0475, 0.4578, 0.2572], ["O", 0.7751, 0.8242, 0.5731], ["O", 0.2249, 0.7841, 0.4345], ["O", 0.7601, 0.7585, 0.3179], ["Si", 0.4112, 0.2608, 0.1791], ["O", 0.4026, 0.6339, 0.7571], ["O", 0.5392, 0.1232, 0.3825], ["Si", 0.3276, 0.7247, 0.5047], ["O", 0.448, 0.7172, 0.4551], ["Si", 0.8362, 0.2656, 0.3509], ["O", 0.1073, 0.9436, 0.3251], ["O", 0.6835, 0.61, 0.7024], ["O", 0.4297, 0.0062, 0.2238], ["O", 0.0441, 0.9247, 0.1091], ["O", 0.1678, 0.1676, 0.4542], ["Si", 0.9934, 0.8028, 0.0684], ["Si", 0.9776, 0.4686, 0.884], ["Si", 0.6667, 0.3167, 0.5252], ["Ho", 0.5448, 0.5305, 0.7871], ["O", 0.7978, 0.1734, 0.8203], ["Ho", 0.8802, 0.7209, 0.4511], ["O", 0.6524, 0.4359, 0.5911], ["O", 0.0019, 0.1915, 0.9253], ["O", 0.5395, 0.7954, 0.6689], ["O", 0.2063, 0.4234, 0.6523], ["O", 0.3488, 0.0287, 0.425], ["O", 0.2837, 0.5955, 0.5193], ["Si", 0.2244, 0.7203, 0.123], ["Si", 0.6044, 0.2208, 0.3202], ["O", 0.8391, 0.3758, 0.273], ["O", 0.1786, 0.3071, 0.0971], ["Si", 0.9751, 0.7099, 0.8417], ["O", 0.8601, 0.5092, 0.6191], ["O", 0.2993, 0.7423, 0.0103]]}, "structure_after_r2scan": {"lattice_angstrom": [[11.462, -0.048, 0.123], [-0.048, 12.537, 0.166], [0.123, 0.166, 11.715]], "sites_fractional": [["O", 0.1715, 0.2384, 0.7074], ["O", 0.1178, 0.6706, 0.8093], ["O", 0.0448, 0.719, 0.3549], ["Si", 0.9564, 0.4809, 0.5423], ["O", 0.8383, 0.074, 0.617], ["Si", 0.7185, 0.5221, 0.6167], ["Si", 0.9035, 0.2416, 0.8353], ["O", 0.2616, 0.4291, 0.3819], ["Si", 0.4636, 0.0143, 0.3578], ["O", 0.3185, 0.227, 0.2786], ["O", 0.9197, 0.749, 0.724], ["O", 0.2939, 0.0851, 0.6314], ["O", 0.2341, 0.335, 0.9138], ["O", 0.0623, 0.4398, 0.7668], ["O", 0.0408, 0.5811, 0.5634], ["Si", 0.7874, 0.6941, 0.2165], ["Ho", 0.1826, 0.5848, 0.357], ["Si", 0.4261, 0.7789, 0.7193], ["O", 0.9705, 0.2208, 0.3484], ["Si", 0.7552, 0.0619, 0.7345], ["O", 0.8579, 0.5823, 0.2111], ["Ho", 0.9713, 0.1804, 0.5411], ["Ho", 0.9414, 0.9233, 0.6531], ["Si", 0.4039, 0.4745, 0.0579], ["O", 0.0408, 0.845, 0.5193], ["O", 0.375, 0.9627, 0.0118], ["O", 0.7948, 0.9425, 0.7837], ["O", 0.3694, 0.4499, 0.7514], ["Si", 0.3964, 0.842, 0.9683], ["O", 0.0894, 0.7058, 0.0965], ["O", 0.6021, 0.2786, 0.6029], ["O", 0.0483, 0.4545, 0.9839], ["Ho", 0.484, 0.162, 0.6706], ["O", 0.8934, 0.5186, 0.4224], ["O", 0.3375, 0.8024, 0.6144], ["O", 0.6186, 0.0601, 0.7164], ["Si", 0.5829, 0.6871, 0.0355], ["O", 0.8695, 0.7792, 0.145], ["Ho", 0.3638, 0.4119, 0.5235], ["O", 0.4136, 0.242, 0.8104], ["O", 0.9645, 0.2659, 0.7077], ["Ho", 0.7277, 0.781, 0.7462], ["O", 0.7335, 0.6484, 0.589], ["O", 0.9542, 0.7749, 0.9351], ["O", 0.4109, 0.3843, 0.1556], ["Si", 0.1121, 0.823, 0.4027], ["Si", 0.1408, 0.9304, 0.1853], ["Ho", 0.1604, 0.1657, 0.9845], ["Ho", 0.2141, 0.5711, 0.7006], ["O", 0.3647, 0.1694, 0.0713], ["O", 0.6355, 0.6784, 0.9062], ["O", 0.5096, 0.7968, 0.0363], ["Si", 0.3531, 0.0424, 0.1149], ["O", 0.0223, 0.3651, 0.541], ["Si", 0.9173, 0.4902, 0.2867], ["Si", 0.1801, 0.1075, 0.7167], ["O", 0.5946, 0.3162, 0.3756], ["O", 0.7482, 0.1924, 0.2737], ["O", 0.2022, 0.071, 0.8451], ["O", 0.2667, 0.4993, 0.0363], ["O", 0.379, 0.2405, 0.5204], ["O", 0.7966, 0.2875, 0.4651], ["O", 0.5416, 0.224, 0.1837], ["O", 0.413, 0.8537, 0.8308], ["Si", 0.3632, 0.3522, 0.845], ["Ho", 0.1537, 0.3057, 0.3126], ["O", 0.8697, 0.3638, 0.8752], ["O", 0.9132, 0.5777, 0.8616], ["O", 0.668, 0.6806, 0.1425], ["O", 0.4477, 0.4106, 0.9425], ["O", 0.2394, 0.8409, 0.1797], ["Si", 0.2897, 0.142, 0.4984], ["O", 0.5247, 0.91, 0.4015], ["Ho", 0.6269, 0.7893, 0.4748], ["O", 0.4902, 0.579, 0.0456], ["Si", 0.0947, 0.3439, 0.6732], ["O", 0.2067, 0.0419, 0.1391], ["O", 0.0672, 0.0579, 0.6556], ["Si", 0.1702, 0.4043, 0.0204], ["O", 0.2759, 0.6361, 0.2058], ["O", 0.0557, 0.472, 0.2776], ["O", 0.7929, 0.8432, 0.5669], ["O", 0.2473, 0.7827, 0.4157], ["O", 0.7647, 0.7282, 0.3471], ["Si", 0.4047, 0.2539, 0.1754], ["O", 0.3912, 0.6574, 0.7593], ["O", 0.5575, 0.1106, 0.3747], ["Si", 0.3438, 0.7274, 0.501], ["O", 0.47, 0.6999, 0.4547], ["Si", 0.8437, 0.2691, 0.3301], ["O", 0.1003, 0.93, 0.3183], ["O", 0.6428, 0.4995, 0.7289], ["O", 0.4288, 0.0118, 0.2223], ["O", 0.0389, 0.9091, 0.0945], ["O", 0.1615, 0.1817, 0.4645], ["Si", 0.9863, 0.7897, 0.0673], ["Si", 0.9659, 0.4589, 0.872], ["Si", 0.6632, 0.3335, 0.495], ["Ho", 0.5154, 0.5518, 0.8333], ["O", 0.7955, 0.1602, 0.8174], ["Ho", 0.9016, 0.7119, 0.4973], ["O", 0.6601, 0.4625, 0.5082], ["O", 0.9959, 0.1971, 0.9252], ["O", 0.5585, 0.7904, 0.6691], ["O", 0.2072, 0.4136, 0.6186], ["O", 0.3447, 0.0456, 0.4261], ["O", 0.285, 0.6076, 0.5276], ["Si", 0.2287, 0.7243, 0.1197], ["Si", 0.61, 0.2093, 0.3006], ["O", 0.8471, 0.3813, 0.2599], ["O", 0.1558, 0.311, 0.1159], ["Si", 0.984, 0.6916, 0.8321], ["O", 0.8484, 0.4708, 0.6329], ["O", 0.296, 0.7523, 0.9977]]}, "run_times": ["r²SCAN and HSE06 on the channel's crystal in our DFT code (4 atoms): 11 s on 16 vCPUs (Intel Xeon).", "melt, quench and vibrations of the glass with PET-MAD, 6 runs (114 atoms): 1,840 to 2,635 s each on 4 vCPUs (AMD EPYC).", "r²SCAN relaxation of the glass in our DFT code, 6 runs (114 atoms): 258 to 457 s each on 16 vCPUs (Intel Xeon).", "levels of the glass in our DFT code, once with HSE06 and twice with dielectric-dependent PBE0, 6 runs (114 atoms): 359 to 662 s each on 16 vCPUs (Intel Xeon).", "melt and quench of the insulator on the channel with PET-MAD, 10 runs (291 atoms): 705 to 2,566 s each on 16 vCPUs (AMD EPYC, Intel Xeon).", "r²SCAN relaxation of the stack in our DFT code, 10 runs (381 atoms): 443 to 1,013 s each on 16 vCPUs (Intel Xeon)."]}